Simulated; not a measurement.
{"formula": "U3ZrC4", "space_group": "P2/c", "property": "Bader charges", "method": {"name": "r²SCAN, with Bader's analysis of the density", "program": "our DFT code", "known_error": "In our tests on over 100 crystals, our DFT code's and VASP's mean charges of an element differed by 0.01 e in the median, and by about 0.3 e at most, in perchlorates, where our DFT code's match a calculation with all the electrons."}, "notes": ["Sites are numbered by element in the order of the structure's list, and are given only where an element's atoms differ by 0.05 e or more.", "A Bader charge is not an oxidation state: in a salt it's usually smaller, and in an alloy it also counts how the atoms share the space.", "Our own script averages the atoms' charges, and gives any maximum of the density on a bond between two like atoms of a non-metal or metalloid to those atoms.", "Electrons between the atoms, as in an electride, count as an atom's unless the density has a maximum there.", "The values leave out spin–orbit coupling.", "The remaining notes are on the crystal's structure and ground state.", "A partly filled 5f shell has several states in r²SCAN, and a calculation can end in one that is up to 0.1 eV per atom above the lowest, with another gap and another ranking of the magnetic orders. In our tests, r²SCAN's volumes for metals with moments on uranium ran from 4% too small to 7% too large. In our tests against measurement, r²SCAN bound uranium's carbides too weakly, by 0.05 to 0.3 eV per atom, and most where they have least carbon.", "DFT can miss strong correlation in the 5f bands of uranium, so the real states at the Fermi level may be quite different.", "r²SCAN can give a metal moments that are too large, or that the real one lacks, and can choose the wrong order."], "caution": "The crystal's structure or ground state is in some doubt; see the notes after the results.", "values": {"mean_charges_e": {"U": 1.85, "Zr": 1.94, "C": -1.87}, "charges_of_unlike_sites_e": {"U1": 1.86, "U2": 1.82, "U3": 1.87}, "mean_basin_volumes_Å3": {"U": 17.5, "Zr": 12.4, "C": 13.6}}, "structure": {"cell": {"a": 6.047, "b": 6.97, "c": 6.02, "beta": 109.52}, "sites": [["U", "2e", 0, 0.1222, 0.25], ["U", "2e", 0, 0.6279, 0.25], ["U", "2f", 0.5, 0.3731, 0.25], ["Zr", "2f", 0.5, 0.879, 0.25], ["C", "4g", 0.2552, 0.1228, 0.0011], ["C", "4g", 0.2557, 0.3687, 0.5049]], "relaxed_in": "r²SCAN", "starting_structure": "a calculated one from the Alexandria database"}, "ground_state": {"method": "r²SCAN", "program": "our DFT code", "energy_above_hull_meV_per_atom": 24, "magnetic_order": "antiferromagnetic", "kind_of_order_is_decided_in_this_method": false}, "notes_on_the_results": {"notes": ["The remaining notes are on the crystal's structure and ground state.", "The ground state's moments on uranium are the spins alone, without the orbital moments that spin–orbit coupling brings. The real moments on uranium, and their order, may be quite different, and in many such metals they vanish.", "The magnetic order is undecided, since the lowest states are too close to rank with confidence.", "Spin–orbit coupling takes the ground state's density of states at the Fermi level from 0.70 to 1.00 per eV per atom. So large a change may come from a sharp peak, and is then unreliable."]}, "run_times": {"this_property": ["Our DFT code, r²SCAN single point with Bader charges (16 atoms, 384 k-points, spin-polarised): 8.3 min on 16 vCPUs (Intel Xeon)."]}}